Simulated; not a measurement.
{"material": "amorphous SiO₂/largely crystalline HfO₂ with an oxide layer of 75% Al and 25% Ti", "family": "dipole layers between amorphous silica and largely crystalline hafnia", "design": {"dopant": "Al", "codopant": "Ti", "share": 25}, "added_cations_1e14_per_cm2": {"Al": 5.44, "Ti": 1.81}, "method": "Learned potentials made this structure. NEP89 quenched the two films, and PET-MAD relaxed them, and then, with every mass set to 25 u, melted the middle of the stack at 5000 K, held it at 3200 K for 4.5 ps, cooled it to 1400 K in 9 ps and then to 100 K, and relaxed it. r²SCAN at 500 eV (PAW, Γ point, dipole correction) then relaxed it for up to 12 steps, towards 0.12 eV/Å. Atoms tagged 0 stayed where the potentials put them, and those tagged 2 moved as one body. The undoped stacks' and crystalline oxides' values were calculated beforehand in the DFT code, with the same PAW files. A threshold shift is the vacuum step of a blank, which is the same stack with a layer of HfO₂, less this stack's.", "check_against_measurements": "This method missed its check: for six elements, differences between mean shifts were 0.32 V off, where 0.25 was allowed and predicting no change gives 0.44. That supports a large change's direction, and not its size. The other quantities are unchecked. Measured with Al alone, in other stacks: +40 mV for each 10¹⁴/cm² (Suarez-Segovia et al., IEEE Electron Device Letters), and +0.12 V for 0.56 nm of its oxide (Zheng et al., IEEE Transactions on Electron Devices, 2022). Measured with Ti alone, in other stacks: about +0.25 V for 1 nm of its oxide (Maeng et al., Applied Physics Letters 96, 082905, 2010).", "limits": "There is no silicon channel, gate metal or fixed charge, and the layer was put at the interface by hand. The potentials have no explicit long-range electrostatics. PET-MAD's energies favour large dipoles more than r²SCAN's do, so it probably exaggerates differences between layers. The slab's free faces can set its gap. The melt's height is fixed by an assumed volume for each oxide, which the added thickness mostly repeats.", "note": "This is one small glass. Its step scatters from glass to glass by 0.6 to 1.2 V, depending on the layer, so only the mean of many is a prediction. A state's shares are as the DFT code divides it among the atoms, and another division would give other shares.", "zero_of_the_shifts": "The blank only adds HfO₂ to HfO₂, which should shift nothing, yet its vacuum step lies 0.26 ± 0.05 V from that of the stack with no layer, for an unknown cause. So the zero of these shifts is unsure by about that much, and those from the blank were mostly more negative than the measured ones.", "threshold_shift_of_all_cells_V": {"mean": 0.167, "standard_error": 0.069, "cells": 128, "mean_from_the_stack_with_no_layer": 0.431}, "r2SCAN": {"vacuum_step_hafnia_less_silica_eV": -1.632, "slab_gap_eV": 3.588, "highest_filled_state_shares": {"O": 0.95, "Si": 0.0, "Hf": 0.04, "Al": 0.0, "Ti": 0.0}, "lowest_empty_state_shares": {"O": 0.22, "Si": 0.01, "Hf": 0.04, "Al": 0.01, "Ti": 0.72}, "threshold_shift_V": -0.144, "largest_force_left_eV_per_angstrom": 0.081, "dopants": {"Al": {"effective_coordination_number": 3.92, "oxygen_bond_angstrom": 1.771, "share_of_its_oxygens_on_Si": 0.39, "share_of_its_oxygens_on_Hf": 0.7}, "Ti": {"effective_coordination_number": 4.2, "oxygen_bond_angstrom": 1.832, "share_of_its_oxygens_on_Si": 0.67, "share_of_its_oxygens_on_Hf": 0.56}}, "Si_O_Si_bridges": 38, "oxygens_on_one_Si": 22, "O_O_bonds": 0}, "structure_from_the_learned_potentials": {"cell_angstrom": [10.5, 10.5, 29.0], "elements": "O O Si O Si Si Si O O O O Si O O O O O O O Si O Si O Si O Si Si O O Si O Si O O O O O Si O O Si O Si Si O O Si O O O O Si Si O O O Si O Si O O O O O O O O Si O Si Si O O O O O Hf O O Hf Hf Hf O O Hf O O O O O Hf O O Hf Hf Hf Hf O O O O O Hf O Hf O O O Hf O O O O O O O Hf Hf Hf Hf Hf O Hf Hf O O O O O O Hf O O Hf O O O Hf O O Hf O O O O O O O O Al O O O Al O O Ti O Al Al O Al O Ti Al", "tags": "101011100100100101101010100100100100001110111010000001001110011101100010112121111111211222211212121111211221211222221111112121111111211112211111111111111111111111111", "positions_angstrom": [[3.217, 1.536, 10.173], [4.858, 1.587, 7.711], [5.015, 6.84, 9.612], [4.294, 5.002, 6.789], [2.014, 2.031, 11.179], [5.736, 1.422, 12.158], [1.564, 7.874, 12.65], [9.667, 4.363, 6.193], [8.791, 8.791, 8.337], [2.05, 1.37, 12.705], [9.619, 6.216, 7.857], [8.195, 3.984, 6.814], [4.743, 5.612, 10.717], [8.882, 0.385, 5.242], [7.023, 5.058, 6.458], [9.98, 4.659, 10.577], [2.601, 3.229, 5.978], [5.779, 8.603, 12.813], [8.555, 2.513, 10.711], [2.325, 1.642, 6.078], [9.872, 1.897, 17.464], [7.65, 1.052, 6.088], [8.678, 6.569, 12.416], [9.894, 7.629, 8.593], [1.729, 0.213, 17.167], [5.708, 5.776, 7.046], [1.197, 8.036, 6.317], [10.486, 8.433, 12.542], [0.794, 8.129, 7.915], [0.125, 5.529, 6.763], [5.726, 8.123, 10.278], [8.999, 10.402, 8.342], [2.305, 1.253, 7.681], [5.921, 5.026, 12.96], [0.942, 1.291, 5.336], [7.701, 0.554, 7.64], [5.988, 5.991, 8.634], [3.509, 1.893, 8.588], [6.127, 0.188, 11.121], [8.004, 8.864, 11.438], [5.794, 4.504, 11.358], [0.524, 9.231, 5.465], [6.387, 9.09, 11.41], [3.207, 0.538, 16.312], [5.877, 4.055, 18.128], [8.339, 3.732, 8.411], [9.158, 3.631, 15.708], [3.242, 3.494, 8.598], [4.696, 9.592, 7.154], [5.389, 7.23, 6.384], [7.774, 2.646, 6.035], [4.857, 0.524, 6.453], [4.173, 8.086, 7.062], [7.273, 4.705, 10.715], [3.883, 7.493, 8.556], [3.593, 0.827, 5.469], [8.604, 3.987, 10.046], [2.209, 6.611, 16.853], [9.267, 7.883, 11.624], [1.544, 5.079, 7.423], [6.196, 0.616, 5.554], [9.555, 0.844, 12.47], [0.613, 1.702, 10.482], [9.884, 7.446, 10.191], [0.556, 6.672, 5.696], [9.193, 0.197, 9.885], [4.525, 6.795, 14.79], [10.387, 0.167, 5.822], [2.803, 8.039, 6.201], [2.924, 4.26, 7.193], [9.603, 1.32, 10.943], [10.269, 0.291, 7.432], [5.068, 2.751, 20.498], [8.461, 0.862, 20.976], [6.102, 4.522, 21.934], [2.886, 1.239, 19.284], [1.827, 6.268, 22.911], [5.049, 6.321, 20.47], [1.924, 3.586, 11.721], [8.517, 0.954, 14.127], [6.435, 5.699, 17.264], [1.727, 3.138, 13.927], [3.291, 4.175, 14.322], [8.533, 7.902, 20.905], [9.512, 1.019, 22.689], [6.846, 0.862, 17.662], [0.613, 3.956, 19.187], [6.1, 1.021, 21.941], [8.298, 2.769, 23.036], [3.157, 8.02, 22.872], [6.99, 6.274, 21.316], [7.538, 9.604, 19.334], [1.624, 6.586, 11.669], [1.828, 9.765, 22.914], [3.98, 8.001, 20.977], [6.991, 2.77, 21.316], [1.886, 6.1, 18.901], [8.296, 6.264, 23.031], [7.587, 6.204, 19.012], [10.292, 6.396, 18.81], [10.14, 2.344, 14.754], [3.928, 9.817, 17.436], [9.514, 4.52, 22.676], [4.447, 1.626, 16.411], [6.112, 2.619, 16.766], [3.153, 1.018, 22.862], [0.076, 2.762, 21.973], [10.226, 9.44, 18.731], [6.991, 9.772, 21.319], [8.537, 4.686, 20.909], [2.545, 6.279, 21.022], [8.296, 9.766, 23.042], [0.075, 6.267, 21.975], [0.074, 9.765, 21.984], [6.1, 8.021, 21.943], [0.788, 4.515, 23.749], [4.07, 4.535, 20.946], [4.076, 1.034, 21.002], [6.016, 9.527, 17.691], [9.195, 4.486, 18.94], [0.832, 6.092, 15.318], [0.674, 4.866, 13.536], [9.513, 8.02, 22.685], [8.915, 7.921, 18.875], [3.155, 4.521, 22.861], [8.642, 4.497, 14.389], [7.925, 8.483, 17.144], [2.597, 9.816, 21.051], [2.108, 1.731, 15.44], [3.175, 4.657, 19.128], [3.729, 7.983, 16.067], [5.038, 9.753, 20.266], [0.787, 1.02, 23.758], [8.921, 0.863, 18.971], [5.174, 7.291, 17.506], [0.407, 1.128, 19.704], [0.163, 4.309, 16.108], [1.826, 2.767, 22.909], [0.786, 8.014, 23.756], [9.908, 7.312, 15.655], [1.714, 10.016, 19.109], [2.554, 8.05, 19.234], [8.114, 2.732, 19.424], [2.549, 2.858, 21.072], [6.958, 1.646, 13.196], [8.359, 4.487, 17.037], [5.597, 9.13, 15.76], [9.864, 10.297, 15.606], [2.551, 9.107, 12.352], [6.413, 8.463, 14.39], [5.417, 2.912, 11.433], [4.515, 0.888, 13.023], [5.842, 4.475, 15.652], [8.942, 8.735, 15.673], [1.87, 7.424, 14.214], [7.908, 2.41, 15.669], [0.374, 1.177, 16.177], [7.188, 6.902, 14.878], [3.105, 10.448, 13.28], [4.746, 5.098, 14.406], [3.146, 9.924, 15.039], [0.803, 5.05, 11.71], [7.891, 9.484, 14.437], [7.663, 5.718, 13.617], [1.55, 2.508, 19.635]]}, "structure_after_r2SCAN": {"cell_angstrom": [10.5, 10.5, 29.0], "elements": "O O Si O Si Si Si O O O O Si O O O O O O O Si O Si O Si O Si Si O O Si O Si O O O O O Si O O Si O Si Si O O Si O O O O Si Si O O O Si O Si O O O O O O O O Si O Si Si O O O O O Hf O O Hf Hf Hf O O Hf O O O O O Hf O O Hf Hf Hf Hf O O O O O Hf O Hf O O O Hf O O O O O O O Hf Hf Hf Hf Hf O Hf Hf O O O O O O Hf O O Hf O O O Hf O O Hf O O O O O O O O Al O O O Al O O Ti O Al Al O Al O Ti Al", "tags": "101011100100100101101010100100100100001110111010000001001110011101100010112121111111211222211212121111211221211222221111112121111111211112211111111111111111111111111", "positions_angstrom": [[3.238, 1.523, 10.161], [4.858, 1.587, 7.711], [5.026, 6.867, 9.586], [4.294, 5.002, 6.789], [2.02, 2.083, 11.103], [5.766, 1.46, 11.955], [1.632, 7.952, 12.524], [9.667, 4.363, 6.193], [8.791, 8.791, 8.337], [2.034, 1.424, 12.622], [9.619, 6.216, 7.857], [8.195, 3.984, 6.814], [4.732, 5.651, 10.682], [8.882, 0.385, 5.242], [7.023, 5.058, 6.458], [10.021, 4.726, 10.482], [2.601, 3.229, 5.978], [5.764, 8.675, 12.67], [8.602, 2.584, 10.723], [2.325, 1.642, 6.078], [9.859, 2.045, 17.257], [7.65, 1.052, 6.088], [8.719, 6.653, 12.369], [9.894, 7.629, 8.593], [1.682, 0.172, 16.905], [5.708, 5.776, 7.046], [1.197, 8.036, 6.317], [10.546, 8.501, 12.488], [0.794, 8.129, 7.915], [0.125, 5.529, 6.763], [5.806, 8.142, 10.168], [8.999, 10.402, 8.342], [2.305, 1.253, 7.681], [5.9, 4.994, 12.853], [0.942, 1.291, 5.336], [7.701, 0.554, 7.64], [5.988, 5.991, 8.634], [3.509, 1.893, 8.588], [6.144, 0.219, 10.932], [8.04, 8.934, 11.375], [5.807, 4.532, 11.251], [0.524, 9.231, 5.465], [6.424, 9.141, 11.286], [3.194, 0.584, 16.133], [5.88, 4.121, 17.952], [8.339, 3.732, 8.411], [9.15, 3.665, 15.521], [3.242, 3.494, 8.598], [4.696, 9.592, 7.154], [5.389, 7.23, 6.384], [7.774, 2.646, 6.035], [4.857, 0.524, 6.453], [4.173, 8.086, 7.062], [7.321, 4.785, 10.703], [3.883, 7.493, 8.556], [3.593, 0.827, 5.469], [8.637, 4.038, 10.017], [2.208, 6.628, 16.636], [9.304, 7.962, 11.591], [1.544, 5.079, 7.423], [6.196, 0.616, 5.554], [9.634, 0.865, 12.408], [0.629, 1.77, 10.385], [9.929, 7.479, 10.184], [0.556, 6.672, 5.696], [9.197, 0.242, 9.868], [4.541, 6.799, 14.632], [10.387, 0.167, 5.822], [2.803, 8.039, 6.201], [2.924, 4.26, 7.193], [9.64, 1.374, 10.894], [10.269, 0.291, 7.432], [5.04, 2.739, 20.202], [8.423, 0.86, 20.678], [6.069, 4.52, 21.639], [2.842, 1.24, 18.984], [1.794, 6.266, 22.616], [5.013, 6.322, 20.191], [1.946, 3.642, 11.616], [8.497, 0.98, 13.991], [6.395, 5.763, 17.038], [1.695, 3.199, 13.81], [3.252, 4.228, 14.209], [8.51, 7.914, 20.625], [9.479, 1.018, 22.394], [6.893, 0.857, 17.424], [0.62, 3.988, 18.962], [6.068, 1.019, 21.646], [8.265, 2.767, 22.741], [3.124, 8.018, 22.578], [6.957, 6.272, 21.021], [7.507, 9.585, 19.063], [1.692, 6.656, 11.561], [1.794, 9.763, 22.62], [3.94, 7.998, 20.679], [6.958, 2.769, 21.022], [1.849, 6.074, 18.647], [8.263, 6.262, 22.736], [7.55, 6.234, 18.774], [10.253, 6.388, 18.547], [10.145, 2.399, 14.587], [3.874, 9.832, 17.217], [9.481, 4.518, 22.381], [4.46, 1.644, 16.259], [6.113, 2.657, 16.623], [3.12, 1.016, 22.567], [0.043, 2.76, 21.678], [10.18, 9.453, 18.446], [6.958, 9.77, 21.024], [8.513, 4.681, 20.621], [2.515, 6.263, 20.733], [8.263, 9.764, 22.747], [0.042, 6.265, 21.68], [0.042, 9.764, 21.689], [6.067, 8.02, 21.648], [0.754, 4.513, 23.454], [4.048, 4.529, 20.645], [4.039, 1.037, 20.711], [5.956, 9.514, 17.469], [9.199, 4.49, 18.671], [0.836, 6.153, 15.134], [0.684, 4.954, 13.38], [9.48, 8.018, 22.39], [8.888, 7.921, 18.602], [3.122, 4.52, 22.566], [8.646, 4.5, 14.18], [7.879, 8.465, 16.896], [2.576, 9.825, 20.772], [2.106, 1.834, 15.351], [3.164, 4.652, 18.831], [3.659, 8.039, 15.798], [5.012, 9.752, 19.949], [0.754, 1.018, 23.463], [8.851, 0.871, 18.68], [5.157, 7.375, 17.313], [0.364, 1.136, 19.433], [0.153, 4.377, 15.916], [1.793, 2.765, 22.614], [0.753, 8.012, 23.461], [9.935, 7.389, 15.478], [1.661, 10.004, 18.844], [2.487, 8.048, 18.984], [8.056, 2.74, 19.148], [2.531, 2.842, 20.785], [6.988, 1.664, 12.993], [8.335, 4.54, 16.802], [5.551, 9.177, 15.533], [9.796, 10.375, 15.505], [2.605, 9.175, 12.167], [6.42, 8.462, 14.23], [5.468, 2.938, 11.211], [4.525, 0.99, 12.82], [5.822, 4.461, 15.486], [8.947, 8.79, 15.492], [1.959, 7.529, 14.103], [7.899, 2.444, 15.482], [0.364, 1.248, 16.015], [7.151, 6.875, 14.731], [3.141, 10.525, 13.089], [4.73, 5.105, 14.264], [3.138, 10.022, 14.82], [0.856, 5.128, 11.579], [7.895, 9.489, 14.248], [7.65, 5.723, 13.448], [1.518, 2.498, 19.36]]}, "run_times": ["melt and quench of 2 cells with the learned potential PET-MAD, 64 runs (165 atoms): 2,324 to 6,083 s each on 4 vCPUs (AMD EPYC, Intel Xeon).", "r²SCAN relaxation, 128 runs (165 atoms): 109 to 715 s each on 16 vCPUs (AMD EPYC, Intel Xeon).", "HSE06 single point, 4 runs (165 atoms): 461 to 932 s each on 16 vCPUs (AMD EPYC, Intel Xeon)."]}